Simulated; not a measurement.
{"formula": "C10H8Br2CdN2", "space_group": "C2/c", "property": "spin–orbit splittings at the band edges", "method": {"name": "r²SCAN with spin–orbit coupling", "program": "dft", "known_error": "In our tests on 11 semiconductors with no atom heavier than tellurium, r²SCAN's split-off energies were typically 5% under the measured ones (in Carrier and Wei, arXiv:cond-mat/0403409), while its gaps are usually too narrow, and its spin splittings have had only one test against measurement (Sakano et al., arXiv:1205.3005)."}, "notes": ["The bands, and so the gap, were made self-consistent with spin–orbit coupling, with no atom moved.", "The crystal has an inversion, which with time reversal keeps every level twofold, so no band's spins are split.", "Coordinates of k are in the reciprocal axes of the conventional cell.", "The remaining notes are on the crystal's structure and ground state.", "The gap in r²SCAN+rVV10 is typically 20 to 30% too narrow, by our tests."], "structure": {"cell": {"a": 16.787, "b": 9.587, "c": 7.203, "beta": 106.9}, "sites": [["N", "8f", 0.0736, 0.2098, 0.3925], ["H", "8f", 0.0601, 0.138, 0.828], ["H", "8f", 0.1703, 0.3192, 0.5739], ["H", "8f", 0.1997, 0.126, 0.0594], ["H", "8f", 0.2584, 0.1068, 0.6884], ["Cd", "4e", 0, 0.4099, 0.25], ["C", "8f", 0.0416, 0.0856, 0.3224], ["C", "8f", 0.0857, 0.0375, 0.8831], ["C", "8f", 0.149, 0.2157, 0.5211], ["C", "8f", 0.1645, 0.0309, 0.0137], ["C", "8f", 0.1973, 0.098, 0.5843], ["Br", "8f", 0.1019, 0.4068, 0.9912]], "relaxed_in": "r²SCAN+rVV10", "starting_structure": "a measured one from the Crystallography Open Database"}, "values": {"r²SCAN_gap_without_the_coupling_eV": 2.77, "r²SCAN_gap_with_the_coupling_eV": 2.71, "valence_top_at": "near k = (0, 0.58, 0.23)", "conduction_bottom_at": "zone-boundary point k = (1, 0, 0)", "valence_spin_splitting_meV": 0, "valence_spin_splitting_coefficient_α_eV_Å": 0, "conduction_spin_splitting_meV": 0, "conduction_spin_splitting_coefficient_α_eV_Å": 0}, "ground_state": {"method": "r²SCAN+rVV10", "program": "dft", "energy_above_hull_meV_per_atom": 190, "magnetic_order": "none"}, "notes_on_the_results": {"notes": ["Without the coupling, neither edge is a threefold level that lies clear of the other bands, so no split-off energy is given."]}, "run_times": {"this_property": ["r²SCAN single point, 2 runs (46 atoms): 6 s (24 k-points) and 15 s (75 k-points) on 16 vCPUs (AMD EPYC).", "r²SCAN single point with band energies, 2 runs (46 atoms, 24 k-points): 10 s (bands at 20 k-points) and 15 s (bands at 66 k-points) on 16 vCPUs (AMD EPYC).", "r²SCAN+SOC single point with band energies (46 atoms, 24 k-points, with a search for the band edges over many further k-points): 44 s on 16 vCPUs (AMD EPYC).", "Together these used 24 vCPU-minutes."]}}